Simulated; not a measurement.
{"formula": "Rb2GeCl5F", "space_group": "I4mm", "property": "refractive index and optical absorption", "method": {"name": "r²SCAN+rVV10 by independent particles, moved to HSE06's gap, without excitons, local fields, phonons or spin–orbit coupling", "program": "dft", "known_error": "In our tests on 54 crystals with direct gaps over 1.2 eV, it missed the refractive index measured below the gap by 3% on average, while Abbe numbers were about a quarter too high, and absorption near the edge was often only half the measured."}, "notes": ["The onsets share the error of HSE06's gap. In our tests on 31 oxides and halides of Zn, Cd, Ga, In, Ge, Sn or Sb, HSE06's gap was nearly always narrower than the measured one, by 0.55 eV on average.", "The remaining notes are on the crystal's structure and ground state.", "The gap of a halide in r²SCAN+rVV10 is typically 25 to 35% too narrow, by our tests."], "values": {"refractive_index_at_long_wavelengths": 1.7, "electronic_permittivity": 2.9, "refractive_index_at_589_nm": 1.73, "refractive_index_at_589_nm_by_polarisation": {"across c": 1.74, "along c": 1.71}, "birefringence_at_long_wavelengths": 0.031, "birefringence_at_589_nm": 0.033, "abbe_number": 38, "onset_of_direct_absorption_at_1_per_μm_eV": 4.34, "onset_above_band_gap_eV": 0.58, "onset_of_direct_absorption_at_10_per_μm_eV": 4.97, "direct_absorption_at_589_nm_per_μm": 0, "efficiency_of_an_ideal_solar_cell_0.5_μm_thick_by_direct_absorption_percent": 0.0}, "structure": {"cell": {"a": 6.906, "c": 9.605}, "sites": [["Rb", "4b", 0, 0.5, 0], ["Ge", "2a", 0, 0, 0.2491], ["Cl", "2a", 0, 0, 0.4884], ["Cl", "8c", 0.2363, 0.2363, 0.2482], ["F", "2a", 0, 0, 0.0622]], "relaxed_in": "r²SCAN+rVV10", "starting_structure": "a calculated one from the Alexandria database"}, "ground_state": {"method": "r²SCAN+rVV10", "program": "dft", "energy_above_hull_meV_per_atom": 21, "magnetic_order": "none"}, "notes_on_the_results": {"notes": ["Every transition is moved up by 0.95 eV, which makes the least direct gap 3.77 eV, as in HSE06. That is also its band gap.", "The transition across r²SCAN+rVV10's least direct gap, at Γ, is forbidden or nearly so: its Kane energy 2|p|²/m is under 0.01 eV. The first transition at that point whose mean Kane energy is 1 eV or more lies 0.63 eV higher.", "Direct absorption that is under 1 per μm, but can still matter in a thick piece, begins at the least direct gap of 3.77 eV.", "Some polarisation reaches 1 per μm at 4.21 eV, and at 4.36 eV all of them do, a spread of 0.15 eV. By axis, it is first reached at 4.21 eV across c and 4.36 eV along c.", "Up to 11 eV, the mean ε₂, smoothed by 0.1 eV, has 5 peaks, of which the lowest in energy and the most prominent are 0.85 at 5.1 eV, 0.81 at 7.4 eV, 3.1 at 8.7 eV and 4.8 at 10.2 eV."]}, "run_times": {"this_property": ["HSE06 single point with band energies (9 atoms, 75 k-points, bands at 3 k-points): 32 s on 16 vCPUs (Intel Xeon).", "r²SCAN+rVV10 single point with independent-particle optics (9 atoms, 75 k-points, 79 bands, k·p interpolation between the k-points): 44 s on 4 vCPUs (Intel Xeon).", "r²SCAN+rVV10 single point with independent-particle optics (9 atoms, 75 k-points, 1 k-point for the optics, 19 empty bands): 29 s on 4 vCPUs (Intel Xeon).", "Together these used 13 vCPU-minutes."]}}